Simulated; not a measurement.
{"material": "amorphous Hf₇₈Zr₂₂ oxide", "nominal_atomic_percent": {"Hf": 26.0, "O": 66.67, "Zr": 7.33}, "how_its_cells_were_made": "The learned potential PET-MAD-S 1.6 cooled 6 melts of about 100 atoms (starting temperature 4100 to 4400 K) at 91 to 290 K/ps, with its pressure corrected to DFT's, to 45% of their starting temperature, and then to 300 K in a few ps. VASP, in r²SCAN+rVV10 without spin, then relaxed each glass's atoms and volume at 0 K. Springs kept the hot anions from pairing. So fast a quench leaves more disorder than a real glass has, and the composition may really crystallise or unmix.", "cell": "Number 5 of 6. One cell's values scatter about the glass's.", "atoms_in_the_cell": {"Hf": 26, "O": 68, "Zr": 8}, "structure": {"method": "A learned potential's quench, last relaxed in r²SCAN+rVV10 by our DFT code.", "cubic_cell_side_angstrom": 10.808, "positions_angstrom": {"Hf": [[8.43, 8.78, 9.35], [0.34, 5.71, 7.33], [6.36, 4.36, 3.06], [6.98, 10.39, 6.6], [3.09, 2.54, 4.18], [4.99, 9.5, 9.28], [6.98, 10.02, 1.19], [8.59, 3.05, 1.05], [7.28, 3.22, 6.81], [6.19, 7.62, 3.76], [8.67, 1.39, 9.2], [0.87, 4.79, 2.56], [9.13, 6.96, 2.05], [0.73, 1.85, 1.33], [3.4, 5.86, 4.51], [8.61, 5.71, 5.21], [1.56, 9.88, 9.7], [3.69, 4.07, 7.48], [10.3, 10.64, 6.73], [0.37, 2.74, 5.99], [8.57, 5.17, 9.28], [3.96, 9.81, 4.31], [5.27, 2.03, 9.52], [9.67, 10.42, 3.75], [3.71, 0.4, 1.04], [0.1, 7.08, 10.15]], "O": [[8.64, 9.91, 5.55], [4.28, 0.9, 4.83], [5.77, 4.28, 7.39], [1.64, 3.75, 0.88], [3.02, 4.56, 2.88], [8.45, 3.36, 8.49], [3.74, 0.61, 9.35], [10.27, 3.35, 2.18], [10.56, 9.13, 9.32], [5.3, 5.72, 4.02], [10.04, 8.46, 3.07], [4.23, 2.21, 7.57], [2.94, 9.45, 5.99], [7.03, 1.42, 5.6], [1.48, 7.07, 8.42], [4.25, 6.19, 6.69], [4.15, 3.95, 9.54], [1.6, 4.12, 7.29], [10.71, 0.49, 2.39], [7.69, 6.02, 3.23], [9.94, 1.99, 10.72], [6.51, 8.52, 10.54], [7.03, 7.08, 5.56], [4.43, 2.27, 0.61], [10.05, 1.7, 7.55], [2.58, 1.63, 2.41], [7.95, 5.39, 7.2], [10.26, 1.13, 5.1], [6.03, 9.65, 4.7], [1.44, 8.3, 0.25], [7.42, 2.67, 2.6], [9.3, 7.04, 8.65], [10.06, 7.0, 6.05], [6.75, 6.03, 9.43], [10.65, 5.16, 9.26], [3.05, 9.28, 8.51], [7.45, 4.05, 4.94], [5.08, 10.28, 7.36], [3.42, 6.21, 0.35], [2.12, 1.7, 5.89], [8.33, 10.5, 10.58], [3.6, 4.07, 5.44], [7.23, 2.35, 10.5], [2.88, 9.69, 2.62], [4.18, 7.8, 4.43], [6.87, 8.59, 7.93], [1.83, 6.61, 5.85], [4.99, 7.62, 1.9], [10.0, 4.38, 6.14], [5.7, 0.17, 10.61], [5.6, 4.93, 1.23], [0.09, 6.16, 1.2], [1.14, 3.51, 4.24], [10.19, 5.9, 3.69], [9.14, 7.76, 0.23], [7.91, 0.15, 2.81], [3.73, 9.3, 0.16], [0.37, 9.52, 5.16], [5.07, 2.87, 3.48], [1.92, 6.83, 3.19], [7.47, 8.35, 2.31], [1.74, 0.54, 0.19], [8.48, 4.95, 0.54], [8.66, 10.42, 8.01], [1.23, 0.02, 7.87], [6.82, 1.43, 8.1], [5.3, 10.77, 2.36], [4.66, 7.42, 8.85]], "Zr": [[6.3, 1.21, 3.73], [3.18, 0.43, 7.2], [5.4, 6.68, 0.06], [0.44, 7.64, 4.55], [3.61, 4.13, 0.76], [6.22, 6.55, 7.45], [3.01, 7.73, 7.26], [2.91, 7.91, 1.6]]}}, "density": {"method": "The volume that VASP's r²SCAN+rVV10 gave after the learned potential's quench.", "known_error": "It was 4% from the measured density (root mean square) in 45 oxide glasses and dense films.", "g_per_cm3": 8.49}, "thermal_conductivity": {"method": "Calculated by the harmonic theory of Allen and Feldman, in r²SCAN+rVV10 without spin, by our plane-wave PAW DFT code. That relaxed the cell's atoms again at its volume, to 0.003 eV/Å, and found its force constants by perturbation theory, at 500 eV and Γ. They were interpolated to 4×4×4 wavevectors, with the long-ranged forces of the Born charges. A mode's diffusivity sums its couplings to the others by the heat flux, and we gave that sum's delta function a Gaussian's standard deviation of 1.1 meV, which is four spacings of the lower half of the modes. The modes have Bose–Einstein statistics, and the structure is frozen at every temperature. Anharmonicity, the long free paths of sound waves, any electrons' heat and a film's interfaces are left out.", "known_error": "It usually reads low, and it failed its check on films. For about 55 bulk oxide glasses at room temperature, it gave a median 0.8 of the measured value, and 0.65 to 1.1 for eight in ten. About a quarter of those were measured as diffusivities, which we multiplied by our own heat capacities. For 19 oxide and nitride films the median was 0.8 too, but that range was 0.5 to 1.6, and it predicted the changes between one laboratory's films no better than assuming none. In–Zn and In–Ga–Zn oxides read 0.45 to 0.75, and no oxide of Hf or Zr could be checked. Other temperatures are nearly unchecked, and the cold values can be much lower still, as Si₃N₄'s was at 100 K.", "at_300_k_w_per_m_k": 0.901, "along_x_y_and_z_at_300_k_w_per_m_k": [0.879, 0.899, 0.924], "by_temperature_w_per_m_k": {"100 K": 0.432, "150 K": 0.607, "200 K": 0.739, "250 K": 0.833, "300 K": 0.901, "400 K": 0.984, "500 K": 1.03, "600 K": 1.06}}, "dielectric_response": {"method": "Perturbation theory in r²SCAN+rVV10 by our DFT code, on a shifted 2×2×2 mesh, with the ions' part from the harmonic modes at Γ. One soft mode can dominate that part in a cell.", "known_error": "These weren't themselves checked against measurements. In 356 oxide cells both constants were a median 2% above those of a method in VASP, whose static constant erred by about 25% against measured oxides. That one was 1.6 to 1.8 times too high for five of nine films with much La or Zr, and only 0.4 to 0.6 of the four highest measured constants, those of Nb₂O₅, SrTa₂O₆, LaLuO₃ and a bismuth borate.", "electronic_dielectric_constant": 4.47, "static_dielectric_constant": 20.6, "mean_born_charges_e": {"Hf": 5.07, "O": -2.54, "Zr": 5.13}}, "notes_on_the_results": {"remarks": ["1 of the 6 melts showed Bragg peaks at first, and ended amorphous only when cooled again, faster."]}, "run_times": ["r²SCAN+rVV10 relaxation, perturbation theory with a field and Allen–Feldman sums in our DFT code (102 atoms): 787 s on 16 vCPUs (AMD EPYC)."]}